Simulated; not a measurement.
{"property": "capture of carriers at a defect's level", "host": "β-Si₃N₄", "formula": "Si3N4", "space_group": "P6_3/m", "defect": "C on a site of N next to Hf on a site of Si", "symbol": "C_N–Hf_Si", "level": "(-1/-2)", "lies_on": "site 2 of N's 2 kinds (3 Si at a mean 1.74 Å in the crystal)", "series": ["Capture at the levels of C_N–Hf_Si in β-Si₃N₄", "Capture at the (-1/-2) level of C_N in β-Si₃N₄, alone and with a neighbouring defect", "Capture at the (-1/-2) level of Hf_Si in β-Si₃N₄, alone and with a neighbouring defect"], "method": "Every value is calculated by DFT, and not measured, in our plane-wave PAW DFT code. Each is under its method's name: the screened hybrid HSE06; DD-r²SCAN, which is r²SCAN with a share of 1/ε∞ = 0.248 of unscreened exact exchange; the middle-range hybrid HISS; or plain r²SCAN, whose gap is too narrow. The cell has 168 sites, on r²SCAN's lattice, with one mean-value k-point and smooth cutoffs centred on 480 eV (HSE06 and HISS) and 510 eV (DD-r²SCAN and r²SCAN). Each charge's start came from a search of many sites, shapes and spins in r²SCAN and HSE06, on an earlier build. HSE06 relaxed those starts. To find two states that a downhill path joins, one charge's structure is then given the other charge and relaxed. Each method relaxed both states at those spins, and followed each along the line through the minima, with closed shells kept unpolarised. Lower electronic states were searched for at both minima's structures, and not at the other points. The points take a looser SCF tolerance than the default, which moved a test's energy by under 0.2 meV. Where the carrier leaves its orbital on the defect, the difference of the two curves is extended as a straight line. Levels have Kumagai and Oba's correction (Phys. Rev. B 89, 195205), and count from that method's own band edges. The ions beyond the cell are added, as a second vibration that a point charge displaces, to the relaxation energies, Huang–Rhys factors, light, barriers and cross-sections. Cross-sections follow Alkauskas, Yan and Van de Walle (Phys. Rev. B 90, 075202), on each method's anharmonic curves. All take HSE06's electron–phonon coupling with the bands within 26 meV of the edge, uncorrected for the cell's charge, and a point charge's Sommerfeld factor at HSE06's harmonic mean mass. That analysis is by our own code. There is no spin–orbit coupling, dispersion term, vibrational entropy or narrowing of the gap by vibrations.", "lab_check": {"result": "This kind missed most of the marks that were set before it was compared with measurements. Only its levels passed. The figures are HSE06's, mostly for Si, Ge and GaN, and no gate oxide or silicon nitride was checked.", "levels": "Passed in HSE06 and DD-r²SCAN, and missed in the other two. 55 of 57 were found, and missed by 0.13 eV on average (10% of the gap), and by up to 0.67. DD-r²SCAN's missed by 0.13, HISS's by 0.18 and r²SCAN's by 0.28. Differences within a host missed by 0.14 eV, which is 90% of their mean size, though those over 0.2 eV had the right sign in 93% of pairs. The only three in oxides (Ga₂O₃ and ZnO) were all about 0.4 eV too shallow (34 to 71% of their depth). HSE06's gaps of GaN and AlN are 8% too narrow, and the other hybrids' 5 to 16% too wide. Oxides' gaps may be further off.", "relaxation_energies": "Missed. 20 were too large by 0.17 eV on average (53% of the measured mean), as an offset and not a factor, and the other hybrids' were larger still. In GaN about 0.07 eV of that comes from how the measured ones are defined. Changes within a host were good to 28%, and those over 0.1 eV had the right sign in 96% of pairs. Ten phonon energies were 37% too low, largely as they leave out the ions beyond the cell.", "light": "Missed. All 16 energies were too low, by 0.45 eV on average (17%; DD-r²SCAN's missed by 12% and HISS's by 11%) and by up to 1.3 in ZnO, though changes over 0.2 eV within a host all had the right sign. Ten widths in GaN were within 11% on average, but their order was unreliable.", "cross_sections": "Missed badly. 30 of 44 got a value. The 16 that release under three times their relaxation energy were off by a median factor of 10, and by up to 10⁵. The other 14 were off by a median factor of about 6,000, and by up to 10¹⁰ or more, nearly all too low, as were all 7 at attractive centres.", "barriers": "Missed. The cross-sections' own had a value for only 11, which missed by 0.02 eV on average, or as much as their size. Of the 16 classical barriers on the curves, 8 were under 0.1 eV, and the rest were 0.12 to 2.3 eV. So a high barrier or a small cross-section here doesn't show that the real capture is slow."}, "known_error": "A random sample, of 69 levels of 25 defects, was repeated in HSE06 in a cell about twice as large, at one k-point. In gaps over 2 eV the levels moved by 0.3% of the gap on average, the relaxation energies by 1.5% of their mean and the barriers by 5% of theirs. In narrower gaps those were 1.3%, 7% and 27%, the last mostly in a few cases. Cross-sections typically moved under twofold, but at worst by over 10⁵ (in Ge). By the later, fuller set of those repeats, about one in nine distances between the minima, and one in seven Huang–Rhys factors, moved by 10% or more. Searching 26 crossings in all coordinates changed their barriers by about 20% of their mean, and lowered 5 by over 0.1 eV. In a small cell, VASP's HSE06 repeated 172 sums of the two relaxation energies to 0.3% of their mean in the wider gaps, and to 0.5% in the narrower. In one more it ended in another electronic state, and was 55% higher. A barrier that rests on an extended curve is rough. Searching 61 defects again, with three times the random moves, found a lower state at 7 of their 183 stable charges (4%).", "definitions": "Q is the mass-weighted distance along the straight line from the higher charge's minimum (x = 0) to the lower's (x = 1). A charge's relaxation energy is its energy at the other's structure above its own minimum. Its phonon energy is from the cell's curvature along Q about that minimum, and its Huang–Rhys factor counts the phonons in its relaxation. A barrier on the curves is the least classical energy at which the two states meet, with the carrier at its band's edge. Tunnelling or a crossing off the line can make a real activation energy far lower, and a repulsive centre's field adds to it. Marcus's is (released − λ)²/4λ, for the mean relaxation energy λ, where the two are within twofold. A capture is inverted if it releases more than the final charge's relaxation energy. Light's energies are vertical ones, between the level and that band's edge. They're given where they lie in the gap and both charges keep the carrier on the defect, and don't show that it glows. A width is at half height, for a Gaussian. It takes one vibration along the line for all those in the cell, and so is narrower than they would give wherever soft and stiff ones both take part. A cross-section is for direct capture by many phonons alone, into one final structure, and is the coefficient over √(3kT/m), with the density-of-states mass. It leaves out capture through excited or hydrogen-like states, other vibrations, Auger capture and light, so a real one can be far larger. The carrier is taken to be in its band, though many oxides trap holes by themselves. A host's atom between the sites, with an empty site beside it, has sometimes just swung aside by about 1 Å, with its bonds whole. A small v is a vacancy.", "band_gap_eV": {"HSE06": 5.77, "DD-r²SCAN": 6.95, "HISS": 6.62, "r²SCAN": 4.99}, "level_above_valence_band_eV": {"HSE06": 5.35, "DD-r²SCAN": 5.93, "HISS": 5.98, "r²SCAN": 4.69}, "distance_between_the_minima_u½Å": {"HSE06": 2.12, "DD-r²SCAN": 2.16, "HISS": 2.14, "r²SCAN": 2.12}, "longest_move_of_an_atom_Å": {"HSE06": 0.13, "DD-r²SCAN": 0.13, "HISS": 0.12, "r²SCAN": 0.13}, "part_of_each_relaxation_energy_from_ions_beyond_the_cell_eV": 0.21, "states": [{"charge": -1, "net_spin_μB": 0, "structure_in_HSE06": "One C lies on a 3-fold site of N, with 2 Si at 1.73 Å and 1 Hf at 1.98 Å. One Hf lies on a 4-fold site of Si, with 1 C at 1.98 Å and 4 N at 2.00 to 2.84 Å. Those two atoms are 1.98 Å apart.", "relaxation_energy_eV": {"HSE06": 1.18, "DD-r²SCAN": 1.29, "HISS": 1.27, "r²SCAN": 1.21}, "phonon_energy_meV": {"HSE06": 43, "DD-r²SCAN": 44, "HISS": 44, "r²SCAN": 43}, "Huang_Rhys_factor": {"HSE06": 24.0, "DD-r²SCAN": 26.0, "HISS": 26.0, "r²SCAN": 25.0}}, {"charge": -2, "net_spin_μB": 1, "structure_in_HSE06": "One C lies on a 3-fold site of N, with 2 Si at 1.73 Å and 1 Hf at 2.04 Å. One Hf lies 0.33 Å from a 4-fold site of Si, with 4 N at 2.02 to 2.76 Å and 1 C at 2.04 Å. Those two atoms are 2.04 Å apart.", "relaxation_energy_eV": {"HSE06": 0.86, "DD-r²SCAN": 0.98, "HISS": 0.95, "r²SCAN": 0.87}, "phonon_energy_meV": {"HSE06": 38, "DD-r²SCAN": 40, "HISS": 40, "r²SCAN": 38}, "Huang_Rhys_factor": {"HSE06": 19.0, "DD-r²SCAN": 21.0, "HISS": 20.0, "r²SCAN": 19.0}}], "electron_capture": {"reaction": "C_N–Hf_Si(-1) + e⁻ → C_N–Hf_Si(-2)", "centre": "repulsive", "energy_released_eV": {"HSE06": 0.42, "DD-r²SCAN": 1.02, "HISS": 0.64, "r²SCAN": 0.3}, "barrier_on_the_curves_eV": {"HSE06": 0.08, "DD-r²SCAN": 0.0, "HISS": 0.03}, "Marcus's_barrier_eV": {"HSE06": 0.09, "DD-r²SCAN": 0.0, "HISS": 0.05, "r²SCAN": 0.13}, "absorbed_light_that_frees_the_carrier_eV": {"HSE06": 1.59, "DD-r²SCAN": 2.31, "HISS": 1.92, "r²SCAN": 1.5}, "direct_multiphonon_cross_section_at_300_K_cm²": {"HSE06": 8.9e-18, "DD-r²SCAN": 1.1e-16, "HISS": 3.8e-17, "r²SCAN": 1.5e-18}, "its_range_among_the_hybrids_in_decades": 1.1, "in_HSE06": {"coupling_eV_per_u½Å": 0.077, "coupling_taken_at": "C_N–Hf_Si(-2)", "Sommerfeld_factor_at_300_K": 0.0019, "coefficient_at_300_K_cm³_per_s": 1.2e-10, "cross_section_cm²": {"150 K": 8.8e-19, "450 K": 2.8e-17}, "its_activation_energy_near_300_K_eV": 0.08}}, "hole_capture": {"reaction": "C_N–Hf_Si(-2) + h⁺ → C_N–Hf_Si(-1)", "centre": "attractive", "energy_released_eV": {"HSE06": 5.35, "DD-r²SCAN": 5.93, "HISS": 5.98, "r²SCAN": 4.69}, "barrier_rests_on_an_extended_curve_in": "HSE06 and r²SCAN", "barrier_on_the_curves_eV": {"HSE06": "over 2.5", "DD-r²SCAN": "over 2.5", "HISS": "over 2.5", "r²SCAN": "over 2.5"}, "Marcus's_barrier_eV": {"HSE06": "over 2.5", "DD-r²SCAN": "over 2.5", "HISS": "over 2.5", "r²SCAN": "over 2.5"}, "emitted_light_eV": {"HSE06": 4.17, "DD-r²SCAN": 4.64, "HISS": 4.71, "r²SCAN": 3.49}, "its_width_at_0_K_eV": {"HSE06": 0.64, "DD-r²SCAN": 0.66, "HISS": 0.66, "r²SCAN": 0.64}, "absorbed_light_that_frees_the_carrier_eV": {"DD-r²SCAN": 6.91}, "doubts_on_the_cross_section": "In HSE06 the capture releases over three times its relaxation energy, where one vibration gives far too little, and other routes usually take over. An attractive centre often captures much faster through its hydrogen-like states.", "direct_multiphonon_cross_section_at_300_K_cm²": {"HSE06": "under 1e-24", "DD-r²SCAN": "under 1e-24", "HISS": "under 1e-24", "r²SCAN": "under 1e-24"}, "in_HSE06": {"coupling_eV_per_u½Å": 0.0039, "coupling_taken_at": "C_N–Hf_Si(-1)", "Sommerfeld_factor_at_300_K": 41.0}}, "agreement_between_methods": {"the_level_lies": {"in the gap's upper half": "HSE06, DD-r²SCAN, HISS and r²SCAN"}, "the_lower_barrier_on_the_curves_is": {"the electron's": "HSE06, DD-r²SCAN, HISS and r²SCAN"}, "the_electron's_capture_is": {"not inverted": "HSE06, HISS and r²SCAN", "inverted": "DD-r²SCAN"}, "the_hole's_capture_is": {"inverted": "HSE06, DD-r²SCAN, HISS and r²SCAN"}, "range_of_λ_among_the_hybrids_as_percent_of_its_mean": 11}, "atoms_in_HSE06": {"orbital_that_takes_the_carrier": "By Löwdin's projections at x = 0.5 and one k-point, which can make like atoms differ, it has 43% on Hf1 (mostly d), 8% on Si5 (mostly p) and 8% on Si4 (mostly p), and 4% on the half of the atoms that is furthest from the defect.", "bonds_and_near_distances_that_change_most_Å_from_-1_to_-2": ["N4–Hf1 2.843 → 2.757", "Si4–N6 1.730 → 1.795", "Si5–N7 1.730 → 1.795", "C1–Hf1 1.980 → 2.039", "N5–Si6 1.747 → 1.713", "Si3–N2 1.675 → 1.646"], "columns": "atom | place at x = 0, in Å from the defect's middle | move to x = 1, in Å | moments at x = 0 and 1, in μB | Bader charges likewise", "nearest_atoms": ["C1 | -0.92 0.37 0.00 | 0.06 0.01 0.00 | 0.00 0.01 | -2.57 -2.63", "Hf1 | 0.92 -0.37 0.00 | 0.11 -0.02 0.00 | 0.00 0.31 | 2.31 2.10", "Si1 | -1.71 0.81 1.48 | 0.03 -0.01 -0.02 | 0.00 0.01 | 3.13 3.12", "Si2 | -1.71 0.81 -1.48 | 0.03 -0.01 0.02 | 0.00 0.01 | 3.13 3.12", "N1 | 1.70 0.20 1.76 | -0.03 -0.01 0.07 | 0.00 0.04 | -2.24 -2.32", "N2 | 1.70 0.20 -1.76 | -0.03 -0.01 -0.07 | 0.00 0.04 | -2.24 -2.32", "N3 | 0.48 -2.33 0.01 | 0.01 -0.02 0.00 | 0.00 0.01 | -2.24 -2.26", "N4 | 3.23 -2.02 0.00 | 0.00 -0.02 0.00 | 0.00 0.01 | -2.39 -2.40", "Si3 | 0.72 -0.31 -3.02 | -0.03 -0.01 -0.03 | 0.00 0.01 | 3.19 3.19", "Si4 | 3.02 1.22 1.53 | -0.06 -0.05 -0.10 | 0.00 0.13 | 3.19 3.11", "Si5 | 3.02 1.22 -1.54 | -0.05 -0.05 0.10 | 0.00 0.13 | 3.19 3.11", "N5 | 2.89 2.08 0.00 | 0.04 0.11 0.00 | 0.00 0.08 | -2.38 -2.45", "N6 | 2.99 2.19 2.97 | -0.01 -0.01 -0.05 | 0.00 0.01 | -2.40 -2.38", "N7 | 3.00 2.19 -2.97 | -0.01 -0.01 0.04 | 0.00 0.01 | -2.40 -2.38", "Si6 | 2.70 3.82 0.00 | 0.02 0.07 0.00 | 0.00 0.02 | 3.18 3.18"]}, "curves_in_HSE06": {"columns": "x | Q in u½Å | the cell's energy in eV above its own minimum, of C_N–Hf_Si(-1) | of C_N–Hf_Si(-2). Brackets mark a point that the curve leaves out, as one charge's electrons are changing their state there or before it, and a dash one that wasn't obtained.", "points": ["-1.64 | -3.47 | 2.597 | –", "-1.20 | -2.54 | 1.399 | –", "-0.78 | -1.66 | 0.599 | (1.749)", "-0.38 | -0.80 | 0.140 | (1.158)", "0.00 | 0.00 | 0.000 | 0.656", "0.25 | 0.53 | 0.061 | 0.386", "0.50 | 1.06 | 0.244 | 0.179", "0.75 | 1.59 | 0.548 | 0.046", "1.00 | 2.12 | 0.971 | 0.000", "1.44 | 3.05 | 1.995 | 0.157", "1.85 | 3.92 | 3.262 | 0.617", "2.26 | 4.79 | 4.782 | 1.412", "2.68 | 5.68 | (6.559) | 2.606"]}, "host_crystal": {"primitive_cell_Å": ["0.0000 0.0000 -2.9061", "3.8027 -6.5865 0.0000", "-7.6055 0.0000 0.0000"], "supercell_matrix": [[0, 2, 1], [0, 1, -1], [-4, -1, 0]], "nearest_image_Å": 13.2, "means_over_directions_in_r²SCAN": {"optical_permittivity": 4.02, "static_permittivity": 7.75, "mean_longitudinal_optical_phonon_meV": 130}, "masses_of_one_band_and_valley_in_HSE06": {"electron": {"density_of_states": 0.71, "harmonic_mean": 0.47}, "hole": {"density_of_states": 1.0, "harmonic_mean": 0.96}}}, "notes_on_the_results": {"notes_with_values_in_HSE06_unless_they_name_another_method": ["In the search for starts this pair at -1 and -2 lay above its separated parts at every Fermi level, so there it isn't bound, and would last only while they can't move."]}, "run_times": ["HSE06 relaxation and search for lower electronic states in our DFT code, 3 runs (168 atoms): 18 to 23 s each on one H100.", "HSE06 in our DFT code: both charges' relaxations, the points of both curves, and the searches for lower electronic states (168 atoms): 150 s on one H100.", "HSE06 relaxation of the perfect supercell, and band edges in the primitive cell, in our DFT code (168 atoms): 27 s on one H200.", "HSE06 electron–phonon couplings with the band edges in our DFT code (168 atoms): 98 s on one H100.", "DD-r²SCAN in our DFT code: both charges' relaxations, the points of both curves, and the searches for lower electronic states (168 atoms): 193 s on one H100.", "DD-r²SCAN relaxation of the perfect supercell, and band edges in the primitive cell, in our DFT code (168 atoms): 17 s on one H200.", "HISS in our DFT code: both charges' relaxations, the points of both curves, and the searches for lower electronic states (168 atoms): 212 s on one H100.", "HISS relaxation of the perfect supercell, and band edges in the primitive cell, in our DFT code (168 atoms): 37 s on one H200.", "r²SCAN in our DFT code: both charges' relaxations, the points of both curves, and the searches for lower electronic states (168 atoms): 556 s on 32 vCPUs (AMD EPYC 9755).", "r²SCAN relaxation of the perfect supercell, and band edges in the primitive cell, in our DFT code (168 atoms): 12 s on 32 vCPUs (AMD EPYC)."]}